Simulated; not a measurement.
{"formula": "UO2Cl2", "space_group": "Pnma", "property": "point defect", "of": {"defect": "U vacancy"}, "method": {"name": "r²SCAN supercell at one k-point, searched from several starting structures in PBEsol, corrected for its size, and set against HSE06's band edges", "program": "VASP 6.6.1, with our DFT code for the band edges and the permittivity, and pydefect 0.10.1 for the correction"}, "notes": ["Charges from +4 to −6 were calculated, in a supercell of 60 atoms whose images lie 10.3 Å apart. There, at one mean-value k-point, away from Γ, VASP relaxed 54 defect structures with PBEsol, and then, with r²SCAN, the best at each charge that the defect held. A relaxation stops, often at its first step in the second functional, once it is predicted to gain under 4 meV more in the first or 8 meV in the second, and that gain is counted. One that runs out of steps may have up to 50 meV left. The size correction (after Kumagai and Oba) uses a static permittivity of 5.3 to 14.3 by axis.", "The band edges are HSE06's, by our DFT code, 3.4 eV apart. Aligned by the mean electrostatic potential, HSE06's valence-band top lies 0.46 eV below r²SCAN's, and its conduction-band bottom 0.84 eV above r²SCAN's, whose gap is 2.14 eV with the supercell's settings. These values leave out spin–orbit coupling, which narrows the ground state's gap by 0.34 eV. Unless it is said below, a deep level stays put while those edges move, so its depth changes by that edge's shift.", "Each charge's spin was chosen at a k-point that splits degenerate levels, and in PBEsol unless another came close there, so a higher one may be the true one. Only the nearest neighbours are listed, so longer bonds may be left out.", "The remaining notes are on the crystal's structure and ground state.", "Where empty 5f levels set the gap, that in r²SCAN can be far narrower than a hybrid functional's, and we haven't tested it against measurement.", "With spin–orbit coupling a gap in r²SCAN is usually too narrow, so it needn't be nearer the real one than the gap without."], "caution": "Some of these results are doubtful; see the notes after them.", "values": {"stable_charges": null, "transition_levels": null, "formation_energy_with_fermi_level_at_valence_band_top_eV": null, "formation_energy_with_fermi_level_in_mid_gap_eV": null}, "structure": {"cell": {"a": 5.792, "b": 8.471, "c": 8.79}, "sites": [["U", "4c", 0.0665, 0.25, 0.0699], ["O", "4c", 0.2999, 0.25, 0.9449], ["O", "4c", 0.3334, 0.25, 0.2908], ["Cl", "8d", 0.1824, 0.558, 0.1256]], "relaxed_in": "r²SCAN", "starting_structure": "a measured one from the Crystallography Open Database"}, "ground_state": {"method": "r²SCAN", "program": "our DFT code", "energy_above_hull_meV_per_atom": 0, "magnetic_order": "none"}, "notes_on_the_results": {"notes": ["The defect's levels aren't settled, since at a charge of −5 and −6 a run didn't finish or didn't settle, and at a charge of +3 the whole cell rearranged. Started from the same rearrangement, the perfect supercell gains nothing that matters in PBEsol, so the rearrangement is the defect's own, and reaches too far for this cell.", "The study goes on without counting those runs of the defect, so none of the numbers below is settled. That leaves no calculated state at a charge of +3, −5 and −6, though one there may be stable. It may lie far lower, so any formation energy below may be far too high, and any charge beyond those that were calculated is a guess. As the Fermi level rises through the gap, the defect's charge goes from +2 to +1, then −1, then −2, then −3. (+2/+1) lies 0.18 eV above the valence-band top and 3.25 eV below the conduction-band bottom. (+1/−1) lies 1.29 eV above the valence-band top and 2.14 eV below the conduction-band bottom. It takes more than one electron at once (negative U), and there the charge 0 lies 0.39 eV higher. (−1/−2) lies 1.81 eV above the valence-band top and 1.63 eV below the conduction-band bottom. (−2/−3) lies 3.24 eV above the valence-band top and 0.19 eV below the conduction-band bottom.", "At a charge of −3, with one unpaired electron and 91% of the atoms' spin on two O and one U, one O atom nearby moves 2.7 Å, into the empty site, and then has 1 O at 1.28 Å. At a charge of −2, with two unpaired electrons and 94% of the atoms' spin on two O, one O atom nearby moves 2.5 Å, into the empty site, and then has 1 O at 1.24 Å. At a charge of −1, with three unpaired electrons and 94% of the atoms' spin on two O and two Cl, one O atom nearby moves 2.6 Å, into the empty site, and then has 1 O at 1.24 Å. At a charge of +1, with one unpaired electron and 84% of the atoms' spin on two O, one O atom nearby moves 2.8 Å, into the empty site, and then has 1 O at 1.24 Å, and 5 atoms have between them formed 1 O–O bond of 1.24 Å, 1 Cl–O bond of 1.99 Å and 1 Cl–Cl bond of 2.09 Å. At a charge of +2, one O atom nearby moves 3.0 Å, into the empty site, and then has 1 O at 1.22 Å, and 7 atoms have between them formed 1 O–O bond of 1.22 Å and 3 Cl–Cl bonds of 1.98 to 2.40 Å.", "Formation energy, not settled: 6.50 eV with the Fermi level in mid-gap (5.45 eV at the valence-band top and 2.97 eV at the conduction-band bottom), with a chemical potential, counted from the element at 0 K, of −8.48 eV for U, in equilibrium with solid U₁₃O₃₄ from the Materials Project and solid UO₂Cl (structure by analogy). By these energies the crystal can't form from Cl₂ and O₂ at 1000 K and 1 bar (−1.20 eV for Cl and −1.10 eV for O), so the growth that needs the least of those gases is taken, whether or not it is the best. Under the conditions that favour it least, it costs 0.15 eV more.", "At a charge of +1 the defect can capture an electron from the conduction-band bottom, which frees 1.75 eV. Its luminescence isn't settled, since its levels aren't, so these numbers are only for information. The atoms then move, by 5.4 amu^½ Å in mass-weighted distance, and give 0.77 eV to phonons, so the emission peaks at 0.99 eV. Of that relaxation, 0.20 eV is the correction for the cell's size, mostly for the ions' polarisation beyond it. The motion and its forces are only those within the cell. By the forces that set off that motion, the phonons' mean energy is 47 meV, and so the Huang–Rhys factor is 16. That makes the band 0.45 eV wide at half its height in the cold, and 0.53 eV at 300 K. The two states' parabolas cross 0.32 eV up, which is the classical barrier to capture without light. Any error in HSE06's gap passes into these energies. This capture is at the level (+1/0), 1.68 eV above the valence-band top and 1.75 eV below the conduction-band bottom. That isn't among the levels above, since the state at a charge of 0 misses being stable by 0.39 eV where it comes nearest. In that state, one O atom nearby moves 3.2 Å, into the empty site, and then has 1 O at 1.34 Å and 1 Cl at 1.87 Å, and 5 atoms have between them formed 1 O–O bond of 1.34 Å, 1 Cl–O bond of 1.87 Å and 1 Cl–Cl bond of 2.09 Å.", "At a charge of +3, +2, 0, −5 and −6 at least one starting structure didn't settle, or rearranged the whole cell, and is left out. At a charge of −4 or above, the vacancy's holes can bond the anions around it in many ways. So further starting structures brought those anions together, or moved one towards the empty site. The most promising new structures, if any, were also relaxed in r²SCAN, and count where it finds them clearly lower. A still lower one isn't ruled out. Much of the conduction-band bottom lies on U, whose 5f levels r²SCAN misplaces, so the defect's levels are less sure than usual. That near the valence-band top, and at so high a charge, (+2/+1) may not lie in the gap at all, given the error of the correction for the cell's size. That near the conduction-band bottom, and at so high a charge, (−2/−3) may not lie in the gap at all, given the error of the correction for the cell's size.", "These further numbers aren't settled. A state at a charge of +3 isn't counted, since the whole cell rearranged. If it is counted, then by r²SCAN's own states, at +4, +3, +2, +1, 0, −1, −2, −3 and −4, (+3/+1) lies 0.87 eV above the valence-band top."], "on_the_method": {"known_error": "This sort of defect wasn't checked systematically, but donors' levels deeper than 0.1 eV were 0.4 eV from measured ones on average, and anion vacancies' 0.6 eV; formation energies were 0.5 eV off for Schottky and Frenkel pairs, nearly all in halides, and a like calculation of neutral oxygen vacancies was 0.8 eV off."}}, "run_times": {"this_property": ["Our DFT code, r²SCAN single point (20 atoms, 24 k-points): 41 s on 4 vCPUs (AMD EPYC).", "Our DFT code, HSE06 single point with band energies (20 atoms, 36 k-points, bands at 3 k-points): 5.5 min on 16 vCPUs (Intel Xeon).", "Our DFT code, r²SCAN single point with band energies (20 atoms, 54 k-points, bands at 4 k-points): 10 s on 4 vCPUs (AMD EPYC).", "Our DFT code, r²SCAN DFPT Γ-point phonons, permittivity and Born charges with their ground state (20 atoms, 54 k-points, 96-point k-mesh for the field's response in a reduced basis): 18 min on 16 vCPUs (Intel Xeon).", "pydefect, finite-size charge corrections, 58 runs: 2 to 3 s each on 4 vCPUs, summing to 2.1 min.", "Its runs, timed or not, include those on the perfect crystal, and any on an element, but not those behind its hull of competing phases."]}}